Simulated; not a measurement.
{"material": "amorphous SiO₂/largely crystalline HfO₂ with an oxide layer of Sn, at 10.9×10¹⁴ cations/cm²", "family": "thinner and thicker dipole layers between amorphous silica and largely crystalline hafnia", "design": {"dopant": "Sn", "codopant": null, "share": 50, "cations": 12}, "added_cations_1e14_per_cm2": {"Sn": 10.88}, "method": "Learned potentials made this structure. NEP89 quenched the two films, and PET-MAD relaxed them, and then, with every mass set to 25 u, melted the middle of the stack at 5000 K, held it at 3200 K for 4.5 ps, cooled it to 1400 K in 9 ps and then to 100 K, and relaxed it. r²SCAN at 500 eV (PAW, Γ point, dipole correction) then relaxed it for up to 12 steps, towards 0.12 eV/Å. Atoms tagged 0 stayed where the potentials put them, and those tagged 2 moved as one body. The undoped stacks' and crystalline oxides' values were calculated beforehand in the DFT code, with the same PAW files. A threshold shift is the vacuum step of a blank, which is the same stack with a layer of HfO₂, less this stack's. The blank's layer has as many cations as this one. What HSE06 adds to the blank is taken from a blank with eight. No cell was tested for whether bonds still join the silica to the hafnia.", "check_against_measurements": "At this dose the method failed its check. With La, Al and Y, mean shifts from the blank were 0.37 V off, where predicting no shift gives 0.29, though the three came out in the measured order. From the stack with no layer, which wasn't the check's zero, they were 0.20 V off. The measured values were interpolated or scaled from other doses, and the other elements and quantities are unchecked at this one. No measured shift was compared for Sn.", "limits": "There is no silicon channel, gate metal or fixed charge, and the layer was put at the interface by hand. The potentials have no explicit long-range electrostatics. PET-MAD's energies favour large dipoles more than r²SCAN's do, so it probably exaggerates differences between layers. The slab's free faces can set its gap. The melt's height is fixed by an assumed volume for each oxide, which the added thickness mostly repeats.", "note": "This is one small glass. Its step scatters from glass to glass by 0.6 to 1.2 V, depending on the layer, so only the mean of many is a prediction. A state's shares are as the DFT code divides it among the atoms, and another division would give other shares.", "zero_of_the_shifts": "The blank only adds HfO₂ to HfO₂, which should shift nothing, yet its vacuum step lies 0.41 ± 0.05 V from that of the stack with no layer, for an unknown cause. So the zero of these shifts is unsure by about that much, and those from the blank were mostly more negative than the measured ones.", "threshold_shift_of_all_cells_V": {"mean": 0.073, "standard_error": 0.07, "cells": 122, "mean_from_the_stack_with_no_layer": 0.473}, "r2SCAN": {"vacuum_step_hafnia_less_silica_eV": -2.01, "slab_gap_eV": 2.862, "highest_filled_state_shares": {"O": 0.96, "Si": 0.01, "Hf": 0.03, "Sn": 0.01}, "lowest_empty_state_shares": {"O": 0.61, "Si": 0.01, "Hf": 0.04, "Sn": 0.34}, "threshold_shift_V": -0.781, "largest_force_left_eV_per_angstrom": 0.098, "dopants": {"Sn": {"effective_coordination_number": 5.25, "oxygen_bond_angstrom": 2.038, "share_of_its_oxygens_on_Si": 0.18, "share_of_its_oxygens_on_Hf": 0.68}}, "Si_O_Si_bridges": 43, "oxygens_on_one_Si": 10, "O_O_bonds": 0}, "structure_from_the_learned_potentials": {"cell_angstrom": [10.5, 10.5, 31.0], "elements": "O O O O O O Si O O O O Si O Si O O O O O O Si Si O O O Si O O Si Si O O Si O O O Si Si O O O Si O Si O Si O O O O O Si Si Si O O Si Si O Si O Si O Si O O O Si O O O Si O Hf Hf O O Hf O Hf Hf O O Hf O O Hf O O O O O Hf Hf Hf O O O O O O Hf O Hf O O O Hf O Hf O Hf Hf Hf O O Hf O O O O O O Hf O O O O O O O O Hf O O O Hf Hf O O Hf Hf O O O Sn O Sn Sn O O O O Sn O Sn O O O O O O O O Sn Sn O Sn O O O Sn O Sn O Sn O Sn O O", "tags": "011100101001001010101011100101000010110010110100011001110010010011011101122211221122222221111111222122221222111221111121211112221121122121222111111111111111111111111111111111111111", "positions_angstrom": [[5.513, 0.102, 5.706], [9.747, 0.764, 10.113], [7.043, 5.661, 15.945], [4.769, 3.982, 11.149], [1.048, 9.253, 6.469], [4.401, 6.578, 8.594], [4.32, 3.16, 9.812], [0.268, 1.223, 5.664], [5.624, 10.193, 12.705], [9.171, 1.807, 7.651], [7.974, 6.078, 5.536], [5.957, 3.619, 12.246], [6.774, 4.021, 6.515], [9.333, 6.546, 8.278], [8.11, 0.087, 12.107], [2.059, 8.61, 8.783], [6.153, 6.834, 10.45], [5.366, 3.629, 8.596], [9.324, 6.536, 9.876], [2.837, 3.448, 9.156], [5.151, 7.655, 9.522], [8.251, 4.642, 6.315], [0.396, 4.984, 16.022], [6.552, 2.156, 11.906], [5.507, 3.648, 13.776], [6.03, 10.327, 8.72], [4.247, 4.987, 6.552], [6.423, 0.184, 10.202], [10.263, 1.562, 8.803], [2.558, 8.722, 10.317], [8.074, 7.434, 7.723], [4.642, 2.486, 6.297], [9.298, 1.867, 6.03], [9.106, 3.44, 5.593], [0.089, 0.145, 12.676], [2.879, 0.58, 6.205], [6.608, 0.554, 11.767], [1.422, 6.158, 11.879], [4.71, 0.629, 8.179], [7.489, 8.835, 5.61], [3.12, 0.973, 13.122], [4.408, 0.924, 6.589], [1.945, 7.456, 11.08], [2.83, 1.159, 11.491], [7.22, 0.104, 7.666], [0.162, 4.843, 17.623], [5.75, 8.758, 8.483], [9.016, 5.047, 7.704], [2.831, 7.26, 6.649], [1.722, 2.326, 11.318], [2.308, 10.209, 10.923], [1.318, 0.357, 6.585], [1.547, 7.996, 7.375], [1.529, 3.465, 10.162], [10.402, 6.559, 12.271], [1.399, 4.91, 10.843], [7.268, 7.373, 6.29], [4.265, 6.544, 6.972], [5.59, 6.69, 13.066], [5.257, 3.793, 6.984], [1.049, 0.831, 8.122], [6.669, 6.371, 11.913], [5.643, 7.14, 6.33], [7.098, 10.354, 6.054], [4.087, 1.66, 10.548], [4.159, 8.518, 10.46], [0.276, 7.023, 7.658], [9.56, 10.367, 11.452], [2.168, 5.812, 13.251], [0.233, 3.044, 9.306], [8.124, 0.929, 5.392], [9.359, 7.304, 11.302], [2.183, 1.453, 17.548], [0.418, 1.987, 25.177], [0.419, 7.242, 25.175], [5.671, 3.14, 25.598], [7.409, 10.145, 19.948], [2.165, 5.213, 15.1], [9.172, 8.391, 25.6], [9.169, 9.827, 24.071], [2.201, 8.973, 20.255], [2.15, 3.304, 14.731], [2.163, 8.389, 25.601], [7.418, 7.243, 25.18], [7.418, 0.737, 23.59], [3.918, 0.737, 23.588], [2.168, 4.576, 24.078], [5.669, 8.391, 25.608], [9.169, 5.949, 25.549], [0.374, 5.087, 20.272], [9.205, 2.144, 21.814], [9.256, 10.12, 21.745], [3.954, 6.319, 21.438], [0.378, 6.526, 21.562], [5.603, 3.624, 19.988], [5.619, 10.149, 21.844], [7.422, 3.464, 23.784], [3.918, 5.989, 23.593], [0.422, 5.98, 23.596], [2.371, 8.738, 13.554], [0.42, 3.454, 23.786], [3.918, 7.24, 25.18], [5.666, 0.699, 25.545], [2.167, 9.824, 24.07], [0.788, 0.025, 19.787], [0.418, 8.704, 23.777], [2.171, 5.947, 25.55], [5.67, 4.58, 24.074], [4.219, 5.099, 15.51], [3.921, 1.141, 21.535], [7.318, 2.595, 15.923], [5.668, 9.828, 24.076], [9.172, 4.578, 24.077], [7.484, 1.04, 21.47], [5.687, 4.839, 21.914], [4.886, 8.404, 15.048], [2.493, 1.614, 15.53], [3.793, 2.508, 19.69], [2.166, 3.136, 25.606], [2.228, 2.226, 21.711], [3.919, 3.462, 23.789], [2.276, 4.918, 21.925], [0.466, 2.541, 19.994], [4.201, 1.102, 18.146], [0.774, 0.414, 15.645], [9.167, 0.697, 25.544], [3.919, 8.711, 23.791], [0.418, 0.73, 23.592], [1.574, 4.302, 18.217], [8.974, 4.9, 21.95], [7.417, 5.99, 23.596], [4.322, 2.21, 16.339], [0.477, 1.086, 21.49], [9.169, 3.139, 25.603], [5.667, 5.949, 25.548], [3.922, 7.854, 19.88], [7.419, 1.993, 25.173], [2.145, 3.805, 20.154], [7.418, 8.711, 23.789], [2.167, 0.694, 25.542], [3.917, 1.989, 25.174], [0.408, 0.415, 17.826], [2.165, 10.133, 21.962], [3.748, 10.468, 19.924], [2.348, 7.115, 16.22], [6.722, 6.136, 17.956], [7.117, 5.254, 19.772], [7.314, 6.167, 21.558], [9.018, 8.836, 19.902], [5.968, 1.788, 18.587], [9.292, 4.031, 18.202], [5.106, 7.005, 17.163], [7.986, 7.278, 12.132], [4.056, 9.732, 13.756], [6.068, 4.161, 17.865], [5.642, 3.606, 15.765], [9.792, 9.149, 17.968], [8.883, 7.394, 21.375], [7.239, 7.812, 19.013], [10.204, 6.378, 18.027], [7.054, 4.795, 11.948], [3.99, 4.986, 19.943], [10.289, 8.197, 15.228], [0.393, 8.024, 20.157], [0.695, 9.544, 14.163], [5.524, 6.561, 15.027], [5.789, 7.452, 21.462], [5.649, 8.979, 19.966], [2.02, 9.03, 17.947], [3.485, 10.282, 15.661], [9.765, 8.831, 10.976], [7.746, 2.535, 17.819], [9.246, 1.309, 17.908], [9.376, 3.696, 20.359], [2.222, 7.437, 21.684], [0.552, 7.796, 17.014], [5.699, 2.184, 21.49], [3.768, 8.512, 16.855], [5.007, 9.689, 17.97], [7.676, 2.726, 19.937]]}, "structure_after_r2SCAN": {"cell_angstrom": [10.5, 10.5, 31.0], "elements": "O O O O O O Si O O O O Si O Si O O O O O O Si Si O O O Si O O Si Si O O Si O O O Si Si O O O Si O Si O Si O O O O O Si Si Si O O Si Si O Si O Si O Si O O O Si O O O Si O Hf Hf O O Hf O Hf Hf O O Hf O O Hf O O O O O Hf Hf Hf O O O O O O Hf O Hf O O O Hf O Hf O Hf Hf Hf O O Hf O O O O O O Hf O O O O O O O O Hf O O O Hf Hf O O Hf Hf O O O Sn O Sn Sn O O O O Sn O Sn O O O O O O O O Sn Sn O Sn O O O Sn O Sn O Sn O Sn O O", "tags": "011100101001001010101011100101000010110010110100011001110010010011011101122211221122222221111111222122221222111221111121211112221121122121222111111111111111111111111111111111111111", "positions_angstrom": [[5.513, 0.102, 5.706], [9.706, 0.74, 10.056], [7.642, 6.373, 15.685], [4.815, 4.12, 11.037], [1.048, 9.253, 6.469], [4.401, 6.578, 8.594], [4.323, 3.212, 9.788], [0.268, 1.223, 5.664], [5.698, 10.588, 12.754], [9.171, 1.807, 7.651], [7.974, 6.078, 5.536], [6.017, 3.679, 12.061], [6.774, 4.021, 6.515], [9.333, 6.546, 8.278], [8.17, 0.164, 12.109], [2.059, 8.61, 8.783], [6.217, 6.859, 10.398], [5.366, 3.629, 8.596], [9.335, 6.573, 9.878], [2.837, 3.448, 9.156], [5.163, 7.654, 9.508], [8.251, 4.642, 6.315], [0.509, 5.396, 15.636], [6.749, 2.316, 11.579], [5.396, 3.449, 13.509], [6.03, 10.327, 8.72], [4.247, 4.987, 6.552], [6.435, 0.13, 10.212], [10.263, 1.562, 8.803], [2.586, 8.771, 10.298], [8.074, 7.434, 7.723], [4.642, 2.486, 6.297], [9.298, 1.867, 6.03], [9.106, 3.44, 5.593], [0.188, 0.294, 12.551], [2.879, 0.58, 6.205], [6.715, 0.707, 11.688], [1.454, 6.215, 11.819], [4.71, 0.629, 8.179], [7.489, 8.835, 5.61], [3.113, 1.086, 13.112], [4.408, 0.924, 6.589], [1.867, 7.582, 11.082], [2.859, 1.232, 11.459], [7.22, 0.104, 7.666], [0.26, 5.185, 17.215], [5.75, 8.758, 8.483], [9.016, 5.047, 7.704], [2.831, 7.26, 6.649], [1.743, 2.387, 11.316], [2.387, 10.278, 10.882], [1.318, 0.357, 6.585], [1.547, 7.996, 7.375], [1.528, 3.502, 10.143], [10.425, 6.519, 12.259], [1.443, 4.974, 10.778], [7.268, 7.373, 6.29], [4.265, 6.544, 6.972], [5.646, 6.876, 13.013], [5.257, 3.793, 6.984], [1.049, 0.831, 8.122], [6.714, 6.475, 11.88], [5.643, 7.14, 6.33], [7.098, 10.354, 6.054], [4.144, 1.744, 10.583], [4.17, 8.484, 10.474], [0.276, 7.023, 7.658], [9.596, 10.405, 11.424], [2.336, 5.973, 13.122], [0.227, 3.042, 9.322], [8.124, 0.929, 5.392], [9.41, 7.324, 11.307], [2.335, 1.769, 17.254], [0.62, 2.388, 24.774], [0.62, 7.642, 24.772], [5.873, 3.541, 25.196], [7.672, 10.521, 19.601], [2.392, 5.499, 14.986], [9.374, 8.792, 25.197], [9.371, 10.227, 23.668], [2.396, 9.319, 19.925], [2.252, 3.599, 14.633], [2.365, 8.79, 25.198], [7.62, 7.644, 24.777], [7.62, 1.138, 23.188], [4.119, 1.138, 23.186], [2.37, 4.976, 23.676], [5.87, 8.792, 25.205], [9.37, 6.35, 25.146], [0.56, 5.385, 19.851], [9.399, 2.522, 21.41], [9.458, 10.484, 21.418], [4.167, 6.652, 21.017], [0.624, 6.82, 21.156], [5.787, 3.953, 19.515], [5.804, 10.516, 21.417], [7.624, 3.864, 23.381], [4.12, 6.389, 23.19], [0.623, 6.381, 23.193], [2.616, 8.884, 13.52], [0.622, 3.855, 23.383], [4.12, 7.64, 24.777], [5.867, 1.1, 25.142], [2.369, 10.225, 23.667], [0.858, 0.293, 19.489], [0.62, 9.105, 23.374], [2.373, 6.348, 25.147], [5.872, 4.981, 23.671], [4.542, 5.375, 15.265], [4.093, 1.52, 21.109], [7.499, 2.904, 15.487], [5.87, 10.229, 23.673], [9.374, 4.979, 23.674], [7.669, 1.431, 21.068], [5.893, 5.226, 21.494], [5.126, 8.654, 15.03], [2.63, 1.85, 15.197], [3.994, 2.854, 19.243], [2.368, 3.537, 25.204], [2.408, 2.626, 21.265], [4.12, 3.863, 23.386], [2.459, 5.298, 21.478], [0.63, 2.853, 19.527], [4.371, 1.309, 17.728], [0.966, 0.603, 15.396], [9.369, 1.098, 25.141], [4.121, 9.112, 23.388], [0.62, 1.131, 23.189], [1.722, 4.689, 17.756], [9.208, 5.249, 21.56], [7.619, 6.39, 23.193], [4.434, 2.471, 16.007], [0.666, 1.47, 21.108], [9.37, 3.54, 25.201], [5.868, 6.35, 25.145], [4.141, 8.212, 19.483], [7.62, 2.394, 24.77], [2.339, 4.14, 19.692], [7.619, 9.112, 23.386], [2.369, 1.095, 25.139], [4.119, 2.39, 24.772], [0.576, 0.78, 17.521], [2.363, 10.539, 21.587], [3.833, 10.84, 19.53], [2.593, 7.302, 16.21], [7.279, 6.489, 17.644], [7.458, 5.552, 19.428], [7.562, 6.537, 21.172], [9.295, 9.223, 19.605], [6.124, 2.11, 18.142], [9.438, 4.328, 17.777], [5.454, 7.18, 17.067], [8.034, 7.356, 12.124], [4.239, 9.932, 13.802], [6.433, 4.51, 17.441], [5.754, 3.762, 15.412], [9.996, 9.486, 17.648], [9.15, 7.751, 21.059], [7.589, 8.155, 18.778], [10.213, 6.678, 17.682], [7.088, 4.903, 11.998], [4.186, 5.326, 19.513], [10.53, 8.34, 15.021], [0.629, 8.286, 19.74], [0.89, 9.693, 13.966], [5.874, 6.865, 14.959], [6.014, 7.793, 21.074], [5.951, 9.299, 19.642], [2.237, 9.338, 17.721], [3.754, 10.548, 15.707], [9.835, 8.855, 11.038], [7.91, 2.852, 17.397], [9.395, 1.626, 17.45], [9.542, 4.038, 19.944], [2.452, 7.795, 21.324], [0.76, 8.096, 16.84], [5.883, 2.552, 21.052], [4.04, 8.648, 16.857], [5.344, 9.937, 17.759], [7.864, 3.026, 19.524]]}, "run_times": ["melt and quench of 2 cells with the learned potential PET-MAD, 64 runs (180 atoms): 2,368 to 6,278 s each on 4 vCPUs (AMD EPYC, Intel Xeon).", "r²SCAN relaxation, 126 runs (180 atoms): 95 to 953 s each on 16 vCPUs (AMD EPYC, Intel Xeon).", "HSE06 single point, 4 runs (180 atoms): 495 to 912 s each on 16 vCPUs (AMD EPYC, Intel Xeon)."]}